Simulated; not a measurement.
{"formula": "CaMgZn11", "space_group": "C2/m", "property": "orbital make-up of the electronic states", "method": {"name": "r²SCAN, with Löwdin's projections of the states", "program": "our DFT code", "known_error": "In our tests on 61 crystals, our DFT code and VASP agreed within 0.05 eV on a centre and 1 point on a share nine times in ten, but another choice of orbitals often changes a share by 10 to 60% of itself, and typically moves a centre by 0.1 eV, or by 0.3 for an early metal's d and 0.7 for a metal's p."}, "notes": ["Our DFT code projects the states on free atoms' orbitals, made orthogonal by Löwdin's method, and our own script averages over energy, so counts and shares are approximate.", "A shell's centre is the mean energy of the middle 80% of its filled states, over all its element's atoms, and its marks are the means around their 10% and 90% points. Its count includes its share of the bonds, so a formally empty shell has one too.", "In our tests against measurement (in arXiv:1505.05245 and arXiv:2007.11150), r²SCAN put the d states of Zn and Cd 1.6 to 3.2 eV too high.", "Energies are from the Fermi level, and states are counted down to −17 eV. A shell may have gaps between its marks, so its centre is a mean and needn't be a level. Weight in a distant band can pull a mark far out, and the centre too.", "Densities of states are of both spins, and are converged to about 5%, except beside narrow peaks and in dips. Those at the Fermi level are averaged over about 0.1 eV, so beside a steep edge they take in its tail.", "The empty d shell of Ca is projected on for the shares, and not for the counts.", "The d shell of Ca is wide enough to take in part of the neighbours' states, so its weight at the Fermi level can be too high."], "caution": "Some of these results are doubtful; see the notes after them.", "values": {"filled_shells": {"Zn 3d": {"electrons_per_atom": 10.0, "centre_eV": -7.67, "lower_mark_eV": -8.3, "upper_mark_eV": -7.2}}, "states_at_the_fermi_level_per_eV_per_atom": 0.27, "mean_states_per_eV_per_atom_in_ranges_from_the_fermi_level": {"−1.5 to 0 eV": 0.32, "−0.3 to 0 eV": 0.34, "0 to 0.3 eV": 0.24, "0 to 1.5 eV": 0.23}, "shares_at_the_fermi_level_percent": {"Ca 3d": 18, "Zn 3d": 2, "the rest": 80}, "states_at_the_fermi_level_per_eV_per_atom_of_its_element": {"Ca 3d": 0.62, "Zn 3d": 0.006}}, "structure": {"cell": {"a": 5.242, "b": 12.522, "c": 6.808, "beta": 111.91}, "sites": [["Ca", "2a", 0, 0, 0], ["Mg", "2c", 0, 0, 0.5], ["Zn", "2d", 0, 0.5, 0.5], ["Zn", "4e", 0.25, 0.25, 0], ["Zn", "8j", 0.1008, 0.388, 0.2171], ["Zn", "8j", 0.1849, 0.1802, 0.351]], "relaxed_in": "r²SCAN", "starting_structure": "a calculated one from the Alexandria database"}, "ground_state": {"method": "r²SCAN", "program": "our DFT code", "energy_above_hull_meV_per_atom": 82, "magnetic_order": "none"}, "notes_on_the_results": {"notes": ["Within 1.5 eV of the Fermi level the density of states, per eV and atom and averaged over about 0.1 eV, is highest (0.39) at −0.25 eV. Within 1.5 eV of the Fermi level it is lowest (0.20) at +0.40 eV.", "The rest of the states lies in shells that aren't named, such as most elements' outer s, or in no orbital, as between the atoms. At the Fermi level it is so large that the named shells are a poor description. Most metals' empty p shells aren't projected on, so their neighbours' counts and shares take in part of that weight."]}, "run_times": {"this_property": ["Our DFT code, r²SCAN single point with density of states, 2 runs (13 atoms, 384 k-points, 2,475-point k-mesh for the density of states): 75 to 82 s each on 16 vCPUs (AMD EPYC).", "Of these, the runs added for the analysis of the shells (methods run: r²SCAN) used 20 vCPU-minutes.", "Of these, the runs added for the analysis of the Fermi level (methods run: r²SCAN) used 22 vCPU-minutes.", "A calculation may also rest on runs that weren't added for it."]}}